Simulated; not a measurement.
{"formula": "LiFePO4", "space_group": "Pnma", "property": "the electronic and static permittivities, Born charges and optical vibrations at Γ", "method": {"name": "the dielectric response, starting from the crystal as relaxed in r²SCAN+D3", "program": "our DFT code", "run_in": "r²SCAN+D3, with HSE06's ε∞", "as_run": ["Our DFT code calculated the vibrations at Γ and the Born charges in r²SCAN+D3, from the forces and the Berry phases with atoms moved, for the relaxed crystal, in its magnetic order. Perturbation theory here doesn't take that functional with spin, so the electronic permittivity is HSE06's, on the same structure. In our tests HSE06's electronic permittivity was 5% below the measured one in MnO, and 7 to 25% below PBEsol+U's in four oxides."], "by_quantity": ["birefringence: HSE06, on the structure from r²SCAN+D3, of the electrons alone, at long wavelengths; in size", "electronic permittivity: HSE06, on the structure from r²SCAN+D3", "refractive index: HSE06, on the structure from r²SCAN+D3, of the electrons alone, at long wavelengths"], "in_general": "Perturbation theory gives the electronic permittivity and, except in most magnets, the Born charges. Where it can't take the ground state's functional, another stands in. Harmonic vibrations give the ions' part. Against measurements, r²SCAN's electronic permittivity was typically 5% off (HSE06's 2%), at worst 31% high or 66% low, and the top frequency 3%. Across 120 crystals, r²SCAN's static permittivity was typically 4% off below 20, and 21% above. Our DFT code gives the electrons' response and force constants. A repeat uses VASP. Our own scripts take slopes where runs give only forces or Berry phases, impose symmetry and sum rules, find the modes, and apply Gonze and Lee's formulas."}, "notes": ["Our DFT code calculated the vibrations at Γ and the Born charges in r²SCAN+D3, from the forces and the Berry phases with atoms moved, for the relaxed crystal, in its magnetic order. Perturbation theory here doesn't take that functional with spin, so the electronic permittivity is HSE06's, on the same structure. In our tests HSE06's electronic permittivity was 5% below the measured one in MnO, and 7 to 25% below PBEsol+U's in four oxides."], "caution": "Some of these results are doubtful; see the notes after them.", "structure": {"cell": {"a": 10.378, "b": 5.983, "c": 4.665}, "sites": [["Li", "4a", 0, 0, 0], ["Fe", "4c", 0.2165, 0.25, 0.4696], ["P", "4c", 0.4067, 0.25, 0.9188], ["O", "4c", 0.0432, 0.25, 0.7106], ["O", "4c", 0.4063, 0.25, 0.245], ["O", "8d", 0.1645, 0.5452, 0.2862]], "relaxed_in": "r²SCAN+D3", "starting_structure": "a measured one from the Crystallography Open Database"}, "values": {"electronic_permittivity": "2.92 (in HSE06, on the structure from r²SCAN+D3)", "static_permittivity": 8.4, "refractive_index": "1.709 (in HSE06, on the structure from r²SCAN+D3)", "birefringence": "0.017 (in HSE06, on the structure from r²SCAN+D3)", "lowest_optical_vibration_at_Γ_in_cm⁻¹": "69 (in r²SCAN+D3)", "highest_vibration_at_Γ_without_the_longitudinal_shift_in_cm⁻¹": "1127 (in r²SCAN+D3)", "highest_vibration_at_Γ_with_the_longitudinal_shift_in_cm⁻¹": 1171}, "notes_on_the_results": {"notes": ["Electronic permittivity ε∞, with the ions held: 2.92 along a, 2.95 along b and 2.89 along c, with a mean of 2.92. Well below the gap and above the vibrations, the mean gives a refractive index of 1.709, and the birefringence is 0.017.", "Born charges in e, as means over directions: Li +1.11 (principal values +0.85, +1.16 and +1.33), Fe +2.40 (principal values +2.00, +2.48 and +2.72), P +3.53, O1 −1.72 (principal values −2.45, −1.40 and −1.31), O2 −1.65 (principal values −2.36, −1.37 and −1.22), O3 −1.84 (principal values −2.66, −1.67 and −1.18).", "Static permittivity, with the ions free and the cell held: 9.21 along a, 8.33 along b and 7.73 along c, with a mean of 8.43. Of the 5.51 that the ions add to the mean, 1.59 comes from the vibration at 226 cm⁻¹ (kinetic energy 32% Li, 31% Fe and 28% O) and 0.55 from that at 351 cm⁻¹ (58% Li and 34% O). The lowest vibration that adds 0.1 or more is at 185 cm⁻¹ (39% Fe, 36% O and 18% P), and adds 0.24. The polar vibrations' mean frequency, weighted by what each adds and taken over inverse squares, is 264 cm⁻¹.", "Optical vibrations at Γ, without the longitudinal shift, run from 69 to 1127 cm⁻¹, and number 81. The lowest one's kinetic energy is 46% O, 23% P and 23% Fe, and the highest one's 56% O and 43% P. With the field that a long polar wave brings, the highest frequency in any direction is 1171 cm⁻¹.", "For comparison, the crystal was relaxed again and calculated wholly in PBEsol, with a U of 3.5 eV on Fe, without dispersion forces. Its volume there is the same. That gives a mean electronic permittivity of 3.23 and a static one of 8.80, with the lowest vibration at 83 cm⁻¹."], "on_the_method": {"caveats": ["D3's coefficients change steeply with this crystal's size, which may have given it a false cell, energy, modulus or magnetic order."]}}, "run_times": {"this_calculation": ["Our DFT code, r²SCAN+D3 finite-difference Γ-point phonons with their ground state (28 atoms, 80 k-points, spin-polarised): 50 min on 16 vCPUs (Intel Xeon).", "Our DFT code, r²SCAN+D3 single point with Berry-phase polarisation, 26 runs (28 atoms, 224 k-points, spin-polarised): 2.0 to 6.4 min each on 16 vCPUs, summing to 1.7 h.", "Our DFT code, HSE06 single point (28 atoms, 36 k-points, spin-polarised): 7.2 min on 16 vCPUs (Intel Xeon).", "Our DFT code, HSE06 DFPT permittivity and Born charges with their ground state (28 atoms, 36 k-points, spin-polarised): 39 min on 32 vCPUs (AMD EPYC).", "Our DFT code, PBEsol+U single point, 2 runs (28 atoms, 36 k-points, spin-polarised): 62 to 67 s each on 4 vCPUs (Intel Xeon).", "Our DFT code, PBEsol+U single point (28 atoms, 140 k-points, spin-polarised): 28 s on 16 vCPUs (AMD EPYC).", "Our DFT code, PBEsol+U search for the lowest filling of the orbitals (28 atoms, 18 k-points, spin-polarised, light settings): 84 s on 4 vCPUs (Intel Xeon).", "Our DFT code, PBEsol+U relaxation (28 atoms, 36 k-points, spin-polarised, 6 steps): 62 s on 16 vCPUs (AMD EPYC).", "Our DFT code, PBEsol+U single point with band energies, 2 runs (28 atoms, 140 k-points, spin-polarised): 28 s (bands at 15 k-points) and 47 s (bands at 73 k-points) on 16 vCPUs (AMD EPYC).", "Our DFT code, PBEsol+U DFPT Γ-point phonons, permittivity and Born charges with their ground state (28 atoms, 36 k-points, spin-polarised): 26 min on 16 vCPUs (AMD EPYC).", "Together these used 72 vCPU-hours."]}}